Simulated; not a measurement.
{"step": "SiH2Cl2* → SiH2Cl* + Cl*", "covered_by": "CH3O*, 12 in the cell, or 7.8 a nm²", "face": "NbSi₂(10-12)", "about": "Part of a network of reactions for the thermal atomic layer deposition of NbSi2 on itself. The slab was cut from the crystal at rev-vdW-DF2's lattice (a = 4.810, c = 6.607 Å), and is 7.6 Å thick, with its lowest 52% of atoms held and Si outermost. In rev-vdW-DF2 it had the lowest surface energy, by only 1 to 3%, of 24 endings of 6 low-index faces that aren't polar, each in its smallest cell, at chemical potentials midway between those of the film's equilibria with its two neighbouring solids. In rev-vdW-DF2's tests of this slab with Cl, CO and an adatom, a finer k-mesh than the energies' moved an energy of adsorption by up to 0.006 eV (0.5%), a wider cell (where the site was the same) by 0.01 eV (1.0%), and more held layers by 0.03 eV (2.5%), where the percentages are of those energies' mean size.", "method": "Plane-wave PAW DFT in our DFT code. rev-vdW-DF2 made the structures and vibrations, from starts that learned potentials proposed, and r²SCAN+rVV10, optB88-vdW and RPBE are single points on those structures. optB88-vdW is close kin to rev-vdW-DF2, so their agreement shows little. RPBE has no dispersion, so it binds large fragments too weakly, to the slab and to each other. A star marks what is adsorbed. Energies are electronic, with no zero-point energy unless they say so. PET-MAD ran with D3 dispersion. The slab is Nb27Si60, with its lowest 45 atoms held, in a cell of 1.53 nm² by 25 Å, with a dipole correction. Its k-mesh is 2×2 shifted for structures and 3×3 shifted for energies, which are extrapolated from a Gaussian smearing of 0.2 eV. Each energy had a search for lower electronic states. rev-vdW-DF2's also tested for a magnet, and the other methods have spin only where it found one. In a bond or a structure the slab's atoms are marked (s) and the layer's (l), and z is from the slab's highest atom under the layer alone. Atoms count as bonded within 1.22 times the sum of their covalent radii plus 0.1 Å, and hollows of different stacking aren't told apart. Wavenumbers are with the slab held still, so by the reduced mass the stretch of a bond to one of its atoms is too low, by up to about half where that atom is much the lighter. The layer is held still too, so the stretch of a heavy atom's bond to one of its light atoms can be several times too low. The layer's copies are spectators, and whatever the equation names is added to them. Every structure has that same count, which stay whole on the slab but are arranged anew, and its energy is taken against the layer alone, as its own search arranged it, which needn't be the lowest way. What is added can squeeze the spectators into the rest of a small cell, which can cost more than on a wide face at this coverage. Only a metal atom that is added, bare or in a complex, may bond to spectators, and not if one of its ligands is their like. Any other bond to one counts as another species, and so as another step. Whether such a layer would form, or last at a process's temperature, isn't tested here. Each reactant and product is at its lowest found, in a cell of its own with the whole layer. But SiH2Cl2* was sought by landing the free molecule, so a lower form may lie behind a barrier. A path may pass through such a form, and the values still count from the given one.", "the_layer_alone_in_rev-vdW-DF2": {"copies_by_their_bonds": {"O to 1 Nb and 1 Si": 9, "O to 1 Si": 3}, "it_rebuilds_the_face": "It moves atoms of the slab by up to about 1.1 Å."}, "search": "The learned potential PET-MAD began 18 scans and 40 guesses with the bonds half made, tried tops in 80 further arrangements of the spectators, and refined the lowest. DFT tried 2 of its lowest paths, and a lower one may exist. Moves between sites, of the spectators too, are taken to be faster than the step.", "known_errors": ["Against 15 barriers of small molecules on Ru, Rh, Ir and NiAl, derived from measurements (three are those of functionals that match molecular beams, one of them RPBE), the mean absolute error was 0.41 eV (46% of the mean size) in rev-vdW-DF2, 0.50 (55%) in r²SCAN+rVV10, 0.35 (39%) in optB88-vdW and 0.16 (18%) in RPBE. On average rev-vdW-DF2 put the 7 from the gas 0.56 eV (77%) too low, the 5 splittings on the surface 0.29 eV (31%) too low and the 3 recombinations 0.28 eV (22%) too high. In rev-vdW-DF2, 29 differences between them of over 0.2 eV (0.87 on average) were 58% off, and 86% had the right sign. So rev-vdW-DF2 missed our pass mark (0.2 eV and 25%, with differences under 50% off and 85% right in sign). RPBE met it. Trends between faces are barely tested. No measured case had a halogen, a precursor or a large ligand, or was on Mo or a silicide.", "That check is of clean faces. Among spectators only two values were checked, water's binding among O on Ru and CO's barrier to burning among O on Rh (with 0.44 of a layer, against the measured 0.5), and the mean absolute error was 0.18 eV (20% of the mean size) in rev-vdW-DF2, 0.33 (37%) in r²SCAN+rVV10, 0.18 (21%) in optB88-vdW and 0.27 (30%) in RPBE. These are too few for a pass.", "A lower arrangement may exist. A fragment that is no step's reactant has seldom had such a start.", "Of 161 random states and tops on covered faces, a search twice as long from another seed found one lower by over 0.1 eV for 29 (18%), by 1.12 eV at most, and only a higher one for 25. It found one for 1 of the 2 that had none.", "In 14 random cases with no spin in the narrower cells, VASP's r²SCAN+rVV10 gave the saddles' heights over their two ends within 0.008 eV of this program's on average (1.0% of their mean size), and 0.04 eV at worst."], "outcome": "On the lowest proposed path DFT couldn't converge this step's saddle, so the barrier is only an estimate, which may be too high or too low. The top is no stationary point: DFT relaxed it with its reacting coordinates held where PET-MAD's path was highest, and with springs on any other bond within the adsorbate that was about to part. ", "top_above_the_reactants_eV": {"clean": {"r²SCAN+rVV10": 0.19, "optB88-vdW": 0.26}}, "top_above_the_free_molecule_eV": {"clean": {"r²SCAN+rVV10": -0.74, "optB88-vdW": -0.53, "RPBE": 0.18}}, "top_above_the_products_eV": {"clean": {"r²SCAN+rVV10": 0.99, "optB88-vdW": 0.89, "RPBE": 0.81}}, "reaction_energy_eV": {"covered": {"rev-vdW-DF2": 0.33, "r²SCAN+rVV10": 0.34, "optB88-vdW": 0.51, "RPBE": 1.71, "range": "1.38 eV, 191% of their mean size (0.18 eV without RPBE)", "signs": "agree"}, "clean": {"rev-vdW-DF2": -0.71, "r²SCAN+rVV10": -0.79, "optB88-vdW": -0.64, "RPBE": -0.6}}, "in_rev-vdW-DF2": {"apart": {"SiH2Cl2*": "it lies clear of the slab", "Cl*": "Cl to 2 Nb", "SiH2Cl*": "Si to 2 Nb and 1 Si; H to 1 Nb"}, "at_the_top": {"bonds_to_the_slab_Å": {"Si2–Nb(s)": [2.48, 2.76], "Si2–Si(s)": [2.55], "H3–Nb(s)": [1.98], "H4–Nb(s)": [1.88], "Cl5–Si(s)": [2.71]}, "own_bonds_Å": {"Cl1–Si2": 2.15, "Si2–H3": 1.66, "Si2–H4": 1.77, "Si2–Cl5": 2.38}, "bader_charge_e": -0.97, "bader_charges_e": {"Cl1": -0.74, "Si2": 1.45, "H3": -0.57, "H4": -0.43, "Cl5": -0.67}, "work_function_eV": {"the_layer_alone": 2.75, "with_it": 2.98}, "wavenumbers_cm-1": "29i 112 127 144 148 209 232 266 450 490 518 812 1138 1288 1524", "to_the_nearest_spectators_Å": ["Cl5–H(l) 2.63", "Cl5–H(l) 2.64", "Cl1–H(l) 2.65"]}}, "notes": ["SiH2Cl2* is bound differently on the clean face (Si to 2 Nb and 1 Si; H to 1 Nb (×2)), so the two faces' values are of unlike states.", "Past the top further bonds part, to give SiHCl* + Cl* + H*, so the path doesn't end at the equation's products.", "In RPBE the reactant lies above the free molecule at this structure, so barriers and rates from that state mean little there."], "doubts": ["Some of these results are doubtful; see the notes after them."], "notes_on_the_results": {"doubts": ["SiH2Cl2*, with the layer, moves an atom of the slab by about 1.07 Å, so it doesn't simply lie on the face as that was cut.", "In rev-vdW-DF2 1 of 5 starts of SiH2Cl2* didn't stay as they were. The lowest of those became SiHCl2* + H*, 1.68 eV above the given state, which may be short-lived.", "On PET-MAD 32 of 112 starts of SiH2Cl2* broke up, so it may split where it reaches the slab, as most of those starts put it in a ready hole in the layer. Its state is only the lowest that stayed whole.", "In rev-vdW-DF2 1 of 3 starts of SiH2Cl2* on the clean face didn't stay as they were. The lowest of those became SiHCl2* + H*, 0.22 eV above the given state, which may be short-lived.", "Cl*, with the layer, moves an atom of the slab by about 1.13 Å, so it doesn't simply lie on the face as that was cut.", "SiH2Cl*, with the layer, moves an atom of the slab by about 1.05 Å, so it doesn't simply lie on the face as that was cut.", "The top, with the layer, moves an atom of the slab by about 1.22 Å, so it doesn't simply lie on the face as that was cut."]}, "run_times": ["a search for a fragment's layers with the learned potential PET-MAD (197 atoms): 9,747 s on 16 vCPUs (AMD EPYC).", "anneals by molecular dynamics, and relaxations with a learned potential, and not DFT (147 atoms): 68 s on one shared H100.", "relaxations with a learned potential, and not DFT (147 atoms): 2 s on one shared H100.", "rev-vdW-DF2 relaxation of a slab in our DFT code, 5 runs (147 atoms): 166 to 802 s each on 16 vCPUs (AMD EPYC, Intel Xeon).", "rev-vdW-DF2 single point on a slab in our DFT code, with a search for lower electronic states, 3 runs (147 to 152 atoms): 52 to 675 s each on 16 vCPUs (AMD EPYC, Intel Xeon).", "a search for a fragment's poses with the learned potential PET-MAD (92 atoms): 770 s on 16 vCPUs (AMD EPYC).", "a search for a step's saddles with the learned potential PET-MAD, 2 runs (92 to 152 atoms): 513 to 3,499 s each on 16 vCPUs (AMD EPYC).", "a search for a fragment's poses among spectators with the learned potential PET-MAD (152 atoms): 3,903 s on 16 vCPUs (Intel Xeon).", "rev-vdW-DF2 search for a saddle and its ends in our DFT code, with the learned potential PET-MAD choosing the steps (152 atoms): 4,038 s on 16 vCPUs (AMD EPYC).", "r²SCAN+rVV10 single point on a slab in our DFT code, with a search for lower electronic states, 2 runs (147 to 152 atoms): 266 to 360 s each on 16 vCPUs (AMD EPYC, Intel Xeon).", "optB88-vdW single point on a slab in our DFT code, with a search for lower electronic states, 2 runs (147 to 152 atoms): 86 to 129 s each on 16 vCPUs (AMD EPYC, Intel Xeon).", "RPBE single point on a slab in our DFT code, with a search for lower electronic states, 2 runs (147 to 152 atoms): 70 to 82 s each on 16 vCPUs (AMD EPYC, Intel Xeon).", "rev-vdW-DF2 force constants of an adsorbate by finite differences in our DFT code (152 atoms): 1,181 s on 16 vCPUs (Intel Xeon)."]}